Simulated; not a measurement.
{"formula": "Y3Al5O12", "space_group": "Ia-3d", "property": "the gap and the moments in a hybrid functional", "method": {"name": "a hybrid functional, starting from the crystal as relaxed in r²SCAN", "program": "dft", "settings": {"hybrid": "r2SCAN0"}, "run_in": "r²SCAN0", "as_run": ["The DFT code calculated the crystal as relaxed in r²SCAN, with no atom moved, in r²SCAN0, which has 25% exact exchange at every range, with the rest of exchange and correlation from r²SCAN."], "in_general": "Bands and any moments are made self-consistent in the hybrid from the ground state's magnetic order, with atoms held and without spin–orbit coupling. The less a crystal screens, the more exact exchange it needs. In our tests against 125 nonmagnetic solids' measured gaps, HSE06 was mostly nearer where PBE0 gave under 5 eV, which averaged 0.5 too wide. PBE0 was nearer above. Beyond 6.5 eV both fell short. The DFT code gives the levels and the moments, and our own scripts find the band edges among them."}, "notes": ["The DFT code calculated the crystal as relaxed in r²SCAN, with no atom moved, in r²SCAN0, which has 25% exact exchange at every range, with the rest of exchange and correlation from r²SCAN."], "structure": {"cell": {"a": 12.01}, "sites": [["Y", "24c", 0.125, 0, 0.25], ["Al", "16a", 0, 0, 0], ["Al", "24d", 0.375, 0, 0.25], ["O", "96h", 0.0307, 0.0504, 0.6489]], "relaxed_in": "r²SCAN", "starting_structure": "a measured one from the Crystallography Open Database"}, "values": {"band_gap_by_r²SCAN0_in_eV": 7.37}, "notes_on_the_results": {"notes": ["Band gap (r²SCAN0): 7.37 eV, direct, at Γ. r²SCAN's own gap is 5.10 eV, and direct."]}, "run_times": {"this_calculation": ["r²SCAN0 single point with band energies (80 atoms, 2×2×2 k-mesh, bands at 1 k-point): 42 s on 32 vCPUs (AMD EPYC)."]}}